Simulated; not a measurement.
{"formula": "Sc2Cr4In3C3", "space_group": "C2/c", "property": "plasma frequency and Fermi velocity", "method": {"name": "r²SCAN", "program": "The DFT code and BoltzTraP2 26.3.1", "known_error": "In our tests on 28 metals, its plasma frequencies missed the measured ones by 13% in the median and were mostly too high, most of all in the magnets Fe and FeSn, at 1.7 and 2.6 times the measured."}, "notes": ["BoltzTraP2 interpolated the bands from 1214 irreducible k-points. The sums over the Fermi surface are at 300 K, without spin–orbit coupling. The plasma frequency is Drude's, unscreened. All electrons are taken to have one mean free path λ, which isn't calculated. Correlations that make electrons heavier are left out.", "These are the figures of the magnetic order that is given, and can change much with that order.", "The remaining notes are on the crystal's structure and ground state.", "r²SCAN can give a metal moments that are too large, or that the real one lacks, and can choose the wrong order."], "structure": {"cell": {"a": 9.412, "b": 5.437, "c": 14.086, "beta": 103}, "sites": [["Sc", "8f", 0.0475, 0.0795, 0.9065], ["Cr", "8f", 0.1073, 0.4092, 0.07], ["Cr", "8f", 0.2301, 0.421, 0.43], ["In", "4e", 0, 0.5243, 0.25], ["In", "8f", 0.1976, 0.1136, 0.2518], ["C", "4c", 0.25, 0.25, 0], ["C", "8f", 0.0874, 0.2624, 0.4999]], "relaxed_in": "r²SCAN", "starting_structure": "a calculated one from the Open Quantum Materials Database"}, "values": {"plasma_frequency_eV": 2.43, "rms_fermi_velocity_1e5_m_per_s": 3.4, "resistivity_times_mean_free_path_1e-16_ohm_m2": 30.5, "lowest_plasma_frequency_eV": 1.19, "highest_plasma_frequency_eV": 2.94, "resistivity_times_mean_free_path_along_best_axis_1e-16_ohm_m2": 21.3, "resistivity_times_mean_free_path_along_worst_axis_1e-16_ohm_m2": 104}, "ground_state": {"method": "r²SCAN", "program": "dft", "energy_above_hull_meV_per_atom": 0, "magnetic_order": "antiferromagnetic"}, "notes_on_the_results": {"notes": ["The plasma frequency is 2.94 eV along a, 2.76 along b and 1.19 normal to the ab plane, with a root mean square of 2.43. On their own k-mesh, these sums have 0.29 states per eV and atom at the Fermi level.", "The resistivity times λ is 21.3 × 10⁻¹⁶ Ω m² along a, 24.0 along b and 104 normal to the ab plane, with a harmonic mean of 30.5."]}, "run_times": {"this_property": ["r²SCAN single point with band energies, 9 runs (24 atoms, 243 k-points, spin-polarised): from 2.7 min (bands at 64 k-points) to 8.9 min (bands at 164 k-points) on 16 vCPUs (Intel Xeon), summing to 47 min.", "BoltzTraP2, band interpolation and Boltzmann transport, 4 runs (24 atoms, 18 bands): from 4 s (64 irreducible k-points) to 8 s (1,214 irreducible k-points) on 4 vCPUs (Intel Xeon), summing to 20 s.", "Together these used 13 vCPU-hours."]}}